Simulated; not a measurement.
{"series": "Au in place of Ge at the dislocations of Ge", "what_changes": "the dislocation", "about": "These values are gathered from the members' own records, and the series may have further members that aren't given here. A pair of members is compared in the methods that have both. The methods disagree on it if two put it in opposite orders, each by more than any stated margin, and it's otherwise too close to tell if one is within that margin. Signs are counted likewise. A percentage is null where the mean size is within the margin. Agreement between methods doesn't show that they're right.", "quantities": [{"quantity": "the binding energy at the best place found, with the Fermi level at mid-gap unless a note says otherwise, in eV (positive for attraction)", "methods_and_checks": ["Plane-wave PAW DFT, on periodic arrays of dislocations 1 to 4 nm apart. r²SCAN relaxed the structures, and the other methods are single points. This kind of calculation missed its small check against measurements. In Si, r²SCAN binds neutral O 44% and neutral B 90% more strongly than measured, and neutral Au 53% more weakly, though measurements average over sites. A weaker check of sites, mostly against images of nitride alloys, passed with 9 of 10: in eight cases in GaN, AlN and diamond (four from one experiment) r²SCAN puts the solute on the observed side of the core, as its size alone would, and in GaN it picks the dislocation that gathers more Al, but not the one that gathers more Mg. Binding energies in other hosts, and the charge levels, are unchecked."], "members": [{"member": "30° Shockley partial", "note": "Its charge is −1 at the core and −1 in the perfect crystal. Its record lists doubts.", "r²SCAN": 1.32, "HSE06": 1.45, "dielectric-dependent r²SCAN hybrid": 1.38}, {"member": "90° Shockley partial (double period)", "note": "Its charge is −1 at the core and −1 in the perfect crystal. Its record lists doubts.", "r²SCAN": 1.29, "HSE06": 1.42, "dielectric-dependent r²SCAN hybrid": 1.35}, {"member": "90° Shockley partial (single period)", "note": "Its charge is −1 at the core and −1 in the perfect crystal. Its record lists doubts.", "r²SCAN": 1.29, "HSE06": 1.43, "dielectric-dependent r²SCAN hybrid": 1.35}, {"member": "perfect screw dislocation (glide set)", "note": "Its charge is −1 at the core and −1 in the perfect crystal. Its Fermi level is 48% of the way up the gap. In r²SCAN the clean cell would itself take up charge at that Fermi level, so the neutral line isn't the true reference there. Its record lists other doubts.", "r²SCAN": 1.4, "HSE06": 1.53, "dielectric-dependent r²SCAN hybrid": 1.45}], "agreement": {"margin": 0.03, "all methods": {"on_each_member's_sign": {"agree": 4, "disagree": 0}, "on_each_pair's_order": {"agree": 3, "disagree": 0, "too_close_to_tell": 3}}, "HSE06 against r²SCAN": {"on_each_member's_sign": {"agree": 4, "disagree": 0}, "on_each_pair's_order": {"agree": 3, "disagree": 0, "too_close_to_tell": 3}, "mean_difference": 0.132, "mean_absolute_difference_as_percent_of_the_mean_size": 10.0, "mean_absolute_difference_in_changes_between_members_as_percent_of_their_mean_size": 8.3}, "dielectric-dependent r²SCAN hybrid against r²SCAN": {"on_each_member's_sign": {"agree": 4, "disagree": 0}, "on_each_pair's_order": {"agree": 3, "disagree": 0, "too_close_to_tell": 3}, "mean_difference": 0.0575, "mean_absolute_difference_as_percent_of_the_mean_size": 4.3, "mean_absolute_difference_in_changes_between_members_as_percent_of_their_mean_size": 8.3}}}]}